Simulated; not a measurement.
{"formula": "W2RhIr", "space_group": "Pmm2", "property": "electric field gradients and quadrupole couplings", "method": {"name": "r²SCAN", "program": "dft", "known_error": "These runs use's own PAW data, which differ from the ground state's."}, "notes": ["The gradients are for atoms at rest. Vzz is the tensor's principal value of largest size. A coupling is the size of eQVzz/h, for the isotope's tabulated quadrupole moment Q (Stone, IAEA, INDC(NDS)-0833, 2021). A site's number counts its element's sites in the structure's order.", "Spin–orbit coupling is left out, which can move the gradients at and beside W and Ir. In our tests it moved some heavy elements' by next to nothing, and Bi's in Bi₂Se₃ by over half.", "We haven't compared a gradient at W1 and W2 with measurement, so the known error doesn't cover it."], "caution": "Some of these results are doubtful; see the notes after them.", "structure": {"cell": {"a": 2.756, "b": 4.445, "c": 4.817}, "sites": [["W", "1a", 0, 0, 0], ["W", "1b", 0, 0.5, 0.3459], ["Rh", "1c", 0.5, 0, 0.495], ["Ir", "1d", 0.5, 0.5, 0.8469]], "relaxed_in": "r²SCAN", "starting_structure": "a calculated one from the Open Quantum Materials Database"}, "values": {"sites": {"W1": {"Vzz_1e21_V_per_m2": -18.3, "asymmetry": 0.55}, "W2": {"Vzz_1e21_V_per_m2": -8.27, "asymmetry": 0.03}, "Rh": {"Vzz_1e21_V_per_m2": 4.04, "asymmetry": 0.69}, "Ir": {"Vzz_1e21_V_per_m2": -6.0, "asymmetry": 0.24, "Vzz_axis": "along b", "isotope": "191Ir", "quadrupole_coupling_size_MHz": 118, "highest_NQR_line_MHz": 59.7}}}, "ground_state": {"method": "r²SCAN", "program": "dft", "energy_above_hull_meV_per_atom": 24, "magnetic_order": "none"}, "notes_on_the_results": {"notes": ["By Löwdin's projections in the DFT code, Ir's d orbitals hold 7.85 electrons, and dxy + dx²−y² − (dxz + dyz)/2 − dz² is 0.00, with z along the axis of Vzz. These counts move charge from anions to cations, so they compare only between sites with like neighbours, and to about 0.03 electron. A positive imbalance makes Vzz more positive, but uneven p orbitals, which aren't counted, often outweigh it.", "The gradient at Ir is less sure than the known error says.", "At W1, W2 and Rh, a coarser mesh of k-points may change the gradient by up to a quarter, or by 0.04 × 10²¹ V/m² where it is small."]}, "run_times": {"this_property": ["r²SCAN single point with electric field gradients (4 atoms, 16,704 k-points): 51 s on 16 vCPUs (Intel Xeon).", "r²SCAN single point with electric field gradients on a coarser k-mesh as a check (4 atoms, 6,552 k-points): 2.9 min on 4 vCPUs (Intel Xeon).", "r²SCAN single point (4 atoms, 3,520 k-points): 56 s on 4 vCPUs (AMD EPYC).", "Together these used 29 vCPU-minutes."]}}